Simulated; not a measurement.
{"formula": "LaMgPbH", "space_group": "P4/nmm", "property": "band gap", "method": {"name": "HSE06, without phonons or spin–orbit coupling, but for the values that name the coupling", "program": "dft", "known_error": "In our tests HSE06 closed several narrow gaps, of up to 0.3 eV, and an optical one of 0.75 eV. A zero can also be false where the real crystal has a lower symmetry."}, "values": {"band_gap_eV": 0.0, "band_gap_with_spin_orbit_eV": 0.0}, "structure": {"origin_choice": 2, "cell": {"a": 4.528, "c": 8.552}, "sites": [["La", "2c", 0.25, 0.25, 0.3699], ["Mg", "2a", 0.75, 0.25, 0], ["Pb", "2c", 0.25, 0.25, 0.7793], ["H", "2b", 0.75, 0.25, 0.5]], "relaxed_in": "r²SCAN", "starting_structure": "a calculated one from the Alexandria database"}, "ground_state": {"method": "r²SCAN", "program": "dft", "energy_above_hull_meV_per_atom": 0, "band_gap_eV": 0.0, "band_gap_with_spin_orbit_eV": 0.0, "magnetic_order": "none"}, "notes_on_the_results": {"notes": ["The valence and conduction bands overlap, by at least 0.30 eV.", "When HSE06 is made self-consistent with spin–orbit coupling, any gap is still under 0.05 eV.", "The remaining notes are on the crystal's structure and ground state.", "Spin–orbit coupling takes the ground state's density of states at the Fermi level from 0.05 to 0.12 per eV per atom."]}, "run_times": {"this_property": ["HSE06 single point with band energies (8 atoms, 108 k-points, bands at 6 k-points): 35 s on 16 vCPUs (Intel Xeon).", "HSE06+SOC single point with band energies (8 atoms, 108 k-points, bands at 1 k-point): 2.4 min on 16 vCPUs (Intel Xeon).", "Together these used 47 vCPU-minutes."]}}